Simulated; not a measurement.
{"formula": "TaRh3", "space_group": "Pm-3m", "property": "relaxed structure and ground state", "method": {"name": "rev-vdW-DF2", "program": "VASP 6.6.1", "in_general": "The crystal is relaxed with density functional theory in VASP, a plane-wave PAW code, using rev-vdW-DF2, a nonlocal van der Waals functional, with spin. DFT starts from a learned potential's guess (PET-MAD or PET-OMat) where that lies near the starting structure, and from the starting structure too where the guess goes far. A few collinear magnetic orders are tried wherever a moment survives, and the relaxation keeps the starting symmetry unless such an order lowers it. All this is at 0 K, for perfectly ordered crystals, without zero-point energy, spin–orbit coupling or a Hubbard U. VASP gives the energies, forces and stresses, and our own optimiser moves the atoms and the cell, with the stress corrected for the finite cutoff."}, "values": {"volume_Å3_per_atom": 14.5, "density_g_per_cm3": 14.02, "formation_energy_eV_per_atom": -0.616, "band_gap_eV": 0.0, "magnetic_order": "none"}, "structure": {"cell": {"a": 3.871}, "sites": [["Ta", "1a", 0, 0, 0], ["Rh", "3c", 0, 0.5, 0.5]], "relaxed_in": "rev-vdW-DF2", "starting_structure": "a measured one from the Crystallography Open Database", "before_relaxation": {"space_group": "Pm-3m", "cell": {"a": 3.86}, "sites": [["Ta", "1a", 0, 0, 0], ["Rh", "3c", 0, 0.5, 0.5]]}}, "measured": ["Measured at an unlisted temperature: a = 3.860 Å (Transactions of the American Institute of Mining, Metallurgical and Petroleum Engineers 215, 976, 1959; COD 1537859). The relaxed volume is 0.9% larger."], "notes_on_the_results": {"notes": ["Relaxed TaRh₃: space group Pm-3m, 4 atoms in the primitive cell, 14.50 Å³ per atom, 14.02 g/cm³", "Neighbours: Ta has 12 Rh at 2.74 Å [cuboctahedron]. Rh has 4 Ta at 2.74 Å and 8 Rh at 2.74 Å [cuboctahedron]. The shortest Ta–Ta distance is 3.87 Å.", "Formation energy: −0.616 eV per atom, from bcc Ta (space group Im-3m) and fcc Rh (space group Fm-3m).", "Magnetism: no moments. No lower state came from starting with parallel spins.", "Band gap (rev-vdW-DF2): none, so it is a metal. The density of states at the Fermi level, averaged over about 0.1 eV, is 0.51 per eV per atom."]}, "run_times": {"this_calculation": ["VASP, rev-vdW-DF2 single point, 3 runs (4 atoms, light settings): from 17 s (5×5×5 k-mesh, spin-polarised) to 29 s (500 k-points, spin-polarised) on 16 vCPUs, summing to 68 s.", "The learned potential PET-OMat, finite-difference Hessian to precondition DFT's relaxation, 2 runs (4 atoms): 6 to 7 s each on 4 vCPUs (AMD EPYC).", "VASP, rev-vdW-DF2 relaxation, 2 runs (4 atoms, 3 steps): 62 s (2,048 k-points) and 76 s (500 k-points) on 16 vCPUs (AMD EPYC).", "VASP, rev-vdW-DF2 single point with band energies (4 atoms, 686 k-points, bands at 85 k-points): 82 s on 16 vCPUs (AMD EPYC).", "Together these used 78 vCPU-minutes."]}}